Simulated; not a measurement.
{"formula": "Sc8PtAl2", "space_group": "Immm", "property": "Bader charges", "method": {"name": "r²SCAN, with Bader's analysis of the density", "program": "our DFT code", "known_error": "In our tests on over 100 crystals, our DFT code's and VASP's mean charges of an element differed by 0.01 e in the median, and by about 0.3 e at most, in perchlorates, where our DFT code's match a calculation with all the electrons."}, "notes": ["Sites are numbered by element in the order of the structure's list, and are given only where an element's atoms differ by 0.05 e or more.", "A Bader charge is not an oxidation state: in a salt it's usually smaller, and in an alloy it also counts how the atoms share the space.", "Our own script averages the atoms' charges, and gives any maximum of the density on a bond between two like atoms of a non-metal or metalloid to those atoms.", "Electrons between the atoms, as in an electride, count as an atom's unless the density has a maximum there.", "The values leave out spin–orbit coupling.", "The remaining notes are on the crystal's structure and ground state.", "r²SCAN can give a metal moments that are too large, or that the real one lacks, and can choose the wrong order."], "structure": {"cell": {"a": 4.918, "b": 6.607, "c": 14.651}, "sites": [["Sc", "4g", 0, 0.2566, 0], ["Sc", "4i", 0, 0, 0.186], ["Sc", "8l", 0, 0.2307, 0.3662], ["Pt", "2b", 0, 0.5, 0.5], ["Al", "4j", 0.5, 0, 0.3146]], "relaxed_in": "r²SCAN", "starting_structure": "a calculated one from the Alexandria database"}, "values": {"mean_charges_e": {"Sc": 1.13, "Pt": -3.56, "Al": -2.73}, "charges_of_unlike_sites_e": {"Sc1": 1.17, "Sc2": 1.0, "Sc3": 1.17}, "mean_basin_volumes_Å3": {"Sc": 14.9, "Pt": 40.4, "Al": 39.1}}, "ground_state": {"method": "r²SCAN", "program": "our DFT code", "energy_above_hull_meV_per_atom": 74, "magnetic_order": "antiferromagnetic"}, "notes_on_the_results": {"notes": ["The remaining notes are on the crystal's structure and ground state.", "The crystal's relaxation began in space group C2/m with 11 atoms in the primitive cell, and ended within 0.03 Å of the higher symmetry of space group Immm."]}, "run_times": {"this_property": ["Our DFT code, r²SCAN single point with Bader charges (22 atoms, 192 k-points, spin-polarised): 60 s on 16 vCPUs (AMD EPYC)."]}}